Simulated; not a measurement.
{"formula": "Na3BaSr2Bi3", "space_group": "Amm2", "property": "Bader charges", "method": {"name": "r²SCAN+rVV10, with Bader's analysis of the density", "program": "our DFT code", "known_error": "In our tests on over 100 crystals, our DFT code's and VASP's mean charges of an element differed by 0.01 e in the median, and by about 0.3 e at most, in perchlorates, where our DFT code's match a calculation with all the electrons."}, "notes": ["Sites are numbered by element in the order of the structure's list, and are given only where an element's atoms differ by 0.05 e or more.", "A Bader charge is not an oxidation state: in a salt it's usually smaller, and in an alloy it also counts how the atoms share the space.", "Our own script averages the atoms' charges, and gives any maximum of the density on a bond between two like atoms of a non-metal or metalloid to those atoms.", "The values leave out spin–orbit coupling.", "The remaining notes are on the crystal's structure and ground state.", "The ground state's two gaps alone don't show whether spin–orbit coupling has inverted the bands.", "Without spin–orbit coupling, the gap in r²SCAN+rVV10 of a compound of Pb, Bi or Po can be far wider than the real one, as it is in PbTe and Bi₂Te₃.", "With spin–orbit coupling a gap in r²SCAN+rVV10 is usually too narrow, unless the bands are inverted, so it needn't be nearer the real one than the gap without."], "structure": {"cell": {"a": 4.996, "b": 14.738, "c": 8.337}, "sites": [["Na", "2a", 0, 0, 0], ["Na", "4d", 0, 0.1205, 0.3601], ["Ba", "2b", 0.5, 0, 0.6648], ["Sr", "4e", 0.5, 0.2086, 0.0348], ["Bi", "2b", 0.5, 0, 0.2338], ["Bi", "4d", 0, 0.1712, 0.7437]], "relaxed_in": "r²SCAN+rVV10", "starting_structure": "a calculated one from the Open Quantum Materials Database"}, "values": {"mean_charges_e": {"Na": 0.77, "Ba": 1.22, "Sr": 1.37, "Bi": -2.09}, "charges_of_unlike_sites_e": {"Bi1": -2.13, "Bi2": -2.06}, "mean_basin_volumes_Å3": {"Na": 10.9, "Ba": 32.2, "Sr": 23.8, "Bi": 64.8}}, "ground_state": {"method": "r²SCAN+rVV10", "program": "our DFT code", "energy_above_hull_meV_per_atom": 1, "magnetic_order": "none"}, "run_times": {"this_property": ["Our DFT code, r²SCAN+rVV10 single point with Bader charges (9 atoms, 120 k-points): 53 s on 4 vCPUs (Intel Xeon)."]}}